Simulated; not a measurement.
{"formula": "Ta2WCo9", "space_group": "P4/mmm", "property": "optical response and colour of a metal", "method": {"name": "r²SCAN", "program": "dft", "known_error": "In our tests on 21 metals, its reflectance near 633 nm missed the measured one by 4 percentage points in the median, but by 19 to 28 in copper, TiN and AuAl₂, and in an earlier test by 38 in VN."}, "notes": ["The spectrum is that of independent particles, without local fields or spin–orbit coupling. The free electrons' damping isn't calculated, but taken as 0.1 eV. The transitions between bands are smeared by 0.1 eV, and their lifetimes, which would smooth peaks and dips, are left out.", "A reflectance is a flat surface's at normal incidence, and the colour is that of its mirror reflection in daylight. They and ε are means over polarisations. The film is free-standing and has that mean ε, and the sunlight is AM1.5G. The sphere is far smaller than the wavelength, and a value for a range is a mean over photon energy.", "These are the figures of the magnetic order that is given, and can change much with that order. The plasma energy and colour can be far off if the moments are false.", "The lowest plasmon is taken as the first energy at which ε₁ rises through zero with an ε₂ under 2, or under 5 if that zero is sharp. The strongest peak of energy loss can lie far higher. Over 8 eV ε₁ often grazes zero, so the plasmon can be many eV wide, and another zero could have counted. Its energy hasn't been tested against measurement.", "The remaining notes are on the crystal's structure and ground state.", "r²SCAN puts the magnetic metals Cr, Fe and Co too low in energy beside many of their compounds, so one that has been made can seem unstable, most of all where that element is among its competing phases.", "r²SCAN can give a metal moments that are too large, or that the real one lacks, and can choose the wrong order."], "values": {"unscreened_plasma_energy_of_free_electrons_eV": 3.48, "least_unscreened_plasma_energy_over_polarisations_eV": 3.21, "polarisation_of_plasmon_and_onset": "across c", "lowest_plasmon_eV": 10.71, "interband_onset_eV": null, "reflectance_percent": {"450 nm": 65, "550 nm": 64, "633 nm": 63, "650 nm": 64}, "permittivity_at_633_nm": {"ε1": 15, "ε2": 48}, "interband_ε2": {"0.5 eV": 22, "0.75 eV": 22, "1 eV": 27, "1.25 eV": 34, "1.5 eV": 40, "2 eV": 47, "3 eV": 30, "5 eV": 8.0}, "colour_CIELAB": {"L*": 84, "a*": 0, "b*": -1, "C*": 1}, "sunlight_absorbed_by_an_opaque_piece_percent": 38, "daylight_through_a_10_nm_film_percent": 8, "width_of_hyperbolic_range_eV": 0.0, "absorption_of_a_small_sphere_in_water_um2_per_um3": {"400 to 700 nm": 6.4, "700 to 1350 nm": 2.1}, "mean_interband_ε2_from_800_to_2500_nm": 29}, "structure": {"cell": {"a": 3.6, "c": 10.798}, "sites": [["Ta", "2g", 0, 0, 0.3324], ["W", "1a", 0, 0, 0], ["Co", "1c", 0.5, 0.5, 0], ["Co", "2e", 0, 0.5, 0.5], ["Co", "2h", 0.5, 0.5, 0.3307], ["Co", "4i", 0, 0.5, 0.1614]], "relaxed_in": "r²SCAN", "starting_structure": "a calculated one from the Alexandria database"}, "ground_state": {"method": "r²SCAN", "program": "dft", "energy_above_hull_meV_per_atom": 59, "magnetic_order": "ferromagnetic"}, "notes_on_the_results": {"notes": ["The free electrons' plasma energy is 3.48 eV (3.6 across c and 3.2 along c). The plasmon is given for light polarised across c, where the crystal conducts best. That polarisation's ε₁ first rises through zero at 0.58 eV, but with an ε₂ of 24 that is too damped to count as a plasmon. The lowest zero that is sharp, or has little loss, is the plasmon at 10.71 eV.", "Up to 8 eV, the mean ε₂ of the transitions between bands has a local peak of 49 at 1.9 eV. For light polarised across c, the ε₂ of the transitions between bands is already over 1 at 0.3 eV, the lowest energy that is looked at, so no onset is given. A clear window, in which it stays under 1 just above the plasmon, is looked for only where the plasmon lies under 5 eV.", "The absorption of a small sphere of it in water has no strong, clear peak between 0.5 and 5 eV, but rises to 53 μm² per μm³ by 5 eV. The sphere's plasmon needs ε₁ near −3.5 and a small ε₂."]}, "run_times": {"this_property": ["r²SCAN single point with independent-particle optics (12 atoms, 588 k-points, 147-point k-mesh for the optics, 205 bands, k·p interpolation between the k-points, spin-polarised): 82 s on 16 vCPUs (AMD EPYC)."]}}